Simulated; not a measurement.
{"material": "amorphous Al₅₈Sr₂₈Si₁₄ oxynitride with 47% N", "family": "silicate glasses and oxynitrides", "design": {"base": "Al", "second": "Si", "second_percent": 14, "third": "Sr", "third_percent": 28, "fourth": null, "fourth_percent": 0, "nitrogen": 47}, "nominal_atomic_percent": {"Al": 26.88, "N": 25.22, "O": 28.44, "Si": 6.49, "Sr": 12.98}, "method": "The learned potential PET-MAD-S 1.6 cooled 6 melts of about 100 atoms (starting temperature 3500 to 4000 K) at 77 to 88 K/ps, with its pressure corrected to DFT's, to 45% of their starting temperature, and then to 300 K in a few ps. r²SCAN+rVV10 then relaxed each glass's atoms and volume at 0 K. Springs kept the hot anions from pairing. So fast a quench leaves more disorder than a real glass has, and the composition may really crystallise or unmix. VASP then calculated the cells in r²SCAN+rVV10 at one k-point, without spin. A cell counts as relaxed if no force is over 0.15 eV/Å. A learned potential proposes how the ions follow a strain or a field, and directions in which it slides are pinned. That can leave one cell's modulus a fifth too high. The moduli are Voigt's averages, an upper bound. Neighbours are counted within 1.32 times the cation's usual distance to its three nearest anions, and their means are over the cations. The mean bond length averages each kind of bond's median. The formation energy is from the elements' crystals and molecules, whose runs had their own cutoff and k-meshes, with no correction. The electrons' responses are plain r²SCAN's. The spectrum is of independent electrons on a finer mesh, with the empty bands raised by HSE06's shift. Tauc's line is fitted where α is 30,000 to 200,000 per cm, and no gap is given where it ends well below the cells' lowest transitions. The index is at 633 nm, from ε∞ in a finite field, with that spectrum's dispersion.", "check_against_measurements": {"summary": "Against measurements on dense films and bulk glasses of oxides and oxynitrides, this method's mean error, and its root-mean-square error in a change, were: density 1% low and 5% (45 cases); Young's modulus 18% low and 21% (29 cases); index 1% high and 3% (34 cases); dielectric constant κ 3% low and 37% (76 cases); Tauc gap 13% low and 23% (31 cases, and 1 with no value). Over amorphous materials of all sorts, they were 1% high and 2% for 50 bond lengths, and 1% high and 13% for 53 coordination numbers. No formation energy or thermal conductivity was compared.", "properties": {"density": {"bar": "met", "least_change_taken_as_resolved": "12%"}, "Young's modulus": {"bar": "missed, with an error in a change of 21% (23% among films), against a bar of 11% and 64% for predicting no change", "least_change_taken_as_resolved": "26%"}, "refractive index": {"bar": "missed, with an error in a change of 4.1% among films, against a bar of 3.5% and 19% for predicting no change", "least_change_taken_as_resolved": "7%"}, "dielectric constant κ": {"bar": "missed, with an error in a change of 37% (45% among films), against a bar of 15% and 90% for predicting no change", "least_change_taken_as_resolved": "45%"}, "Tauc gap": {"bar": "missed, with an error in a change of 23%, against a bar of 9% and 39% for predicting no change", "least_change_taken_as_resolved": "26%"}, "mean bond length": {"bar": "missed, with an error in a change of 2.7% among films, against a bar of 2% and 22% for predicting no change", "least_change_taken_as_resolved": "4%"}, "mean coordination number": {"bar": "missed, with an error in a change of 13% (15% among films), against a bar of 10% and 69% for predicting no change", "least_change_taken_as_resolved": "17%"}}}, "density_g_per_cm3": {"mean": 3.536, "standard_error": 0.02, "cells": 6}, "youngs_modulus_gpa": {"mean": 125.5, "standard_error": 2.078, "cells": 6}, "refractive_index": {"mean": 1.881, "standard_error": 0.004, "cells": 4}, "static_dielectric_constant": {"mean": 10.761, "standard_error": 0.334, "cells": 4}, "tauc_gap_ev": {"mean": 4.157, "standard_error": 0.132, "cells": 4}, "mean_coordination": {"mean": 4.749, "standard_error": 0.02, "cells": 6}, "mean_bond_length_angstrom": {"mean": 2.132, "standard_error": 0.007, "cells": 6}, "formation_energy_ev_per_atom": {"mean": -2.271, "standard_error": 0.009, "cells": 6}, "reuss_lower_bound_on_youngs_modulus_gpa": 120.971, "neighbours": {"Al": {"N": {"number": 2.284, "median_distance_angstrom": 1.876}, "O": {"number": 1.747, "median_distance_angstrom": 1.788}}, "N": {"Al": {"number": 2.434, "median_distance_angstrom": 1.876}, "Si": {"number": 0.618, "median_distance_angstrom": 1.713}, "Sr": {"number": 1.401, "median_distance_angstrom": 2.757}}, "O": {"Al": {"number": 1.655, "median_distance_angstrom": 1.788}, "Si": {"number": 0.363, "median_distance_angstrom": 1.668}, "Sr": {"number": 1.772, "median_distance_angstrom": 2.551}}, "Si": {"N": {"number": 2.41, "median_distance_angstrom": 1.713}, "O": {"number": 1.59, "median_distance_angstrom": 1.668}}, "Sr": {"N": {"number": 2.731, "median_distance_angstrom": 2.757}, "O": {"number": 3.885, "median_distance_angstrom": 2.551}}}, "spectrum": {"note": "Near and below the gap it includes the defect states that so fast a quench leaves.", "photon_energy_ev": [3.2, 3.7, 4.2, 4.7, 5.2, 5.7, 6.2, 6.7, 7.2], "epsilon_2": [0.01, 0.026, 0.117, 0.243, 0.44, 0.803, 1.303, 1.87, 2.471]}, "notes_on_the_results": {"remarks": ["HSE06's highest filled and lowest empty levels at Γ, which may be a defect's, lie 3.69, 3.38, 3.18, 3.50 eV apart in the cells. It puts the six levels on each side of the gap 0.88 eV further apart, on average, than r²SCAN does.", "Tauc's line is fitted to the cells' mean r²SCAN spectrum of independent electrons, raised by that much, where α is 30,000 to 200,000 cm⁻¹. α first reaches 10,000 cm⁻¹ at 4.15 eV and 100,000 cm⁻¹ at 5.70 eV.", "The cells' own indices are 1.877, 1.872, 1.889, 1.886, and those cells' mean density is 3.558 g/cm³."]}, "run_times": ["melt and quench on the learned potential PET-MAD-S 1.6 (with VASP's single points, to correct its pressure), 6 runs (97 to 104 atoms): 5,603 to 7,976 s each on 4 vCPUs (AMD EPYC).", "r²SCAN+rVV10 relaxation in VASP, 6 runs (97 to 104 atoms): 249 to 495 s each on 16 vCPUs (AMD EPYC).", "r²SCAN response to a field in VASP, 4 runs (97 to 104 atoms): 796 to 2,337 s each on 16 vCPUs (AMD EPYC, Intel Xeon).", "r²SCAN+rVV10 force constants in VASP, 4 runs (97 to 104 atoms): 403 to 701 s each on 16 vCPUs (AMD EPYC, Intel Xeon).", "r²SCAN+rVV10 elastic constants in VASP, 6 runs (97 to 104 atoms): 475 to 977 s each on 16 vCPUs (AMD EPYC, Intel Xeon).", "HSE06 levels in VASP, 4 runs (97 to 104 atoms): 87 to 143 s each on 16 vCPUs (AMD EPYC).", "r²SCAN optical spectrum in VASP, 4 runs (97 to 104 atoms): 234 to 587 s each on 16 vCPUs (AMD EPYC, Intel Xeon)."]}